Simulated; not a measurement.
{"material": "HfO2 with Si on 6.25% of the cation sites, as a (111) film at -2% biaxial strain", "series": ["Fluorite oxides with 2 Si on cation sites, in a cell of 32 formula units, as a (111) film at -2% strain: the host changes", "HfO2 with 2 Si on cation sites, in a cell of 32 formula units, as a (111) film: the strain changes", "HfO2 with 2 X on cation sites, in a cell of 32 formula units, as a (111) film at -2% strain: the element X changes", "HfO2 with n Si on cation sites, in a cell of 32 formula units, as a (111) film at -2% strain: the number n changes"], "method": "Plane-wave PAW DFT in our DFT code, with static nuclei, in a neutral periodic cell of 32 formula units, Hf30Si2O64. Structures were searched with the learned potential PET-MAD, which also proposed the steps, and relaxed on r²SCAN+rVV10's forces at the k-point (¼, ¼, ¼). Values in r²SCAN, PBEsol and LDA are each relaxed again in that functional, on its own lattice, and HSE06's are single points on the r²SCAN+rVV10 structures. Energies, gaps and charges are taken on four k-points that include Γ, after a search for lower electronic states, which also tries spin in the main method, and in the others if the gap is narrow. A gap is between the last filled and the first empty level there, a defect's included. The smooth cutoff is centred at 570 eV, or 510 eV in HSE06. The film is a bulk cell with no surfaces, whose plane is held at this strain from the same composition's stress-free polar phase (positive is tensile). It can stretch and shear out of that plane. The polar phase's long axis is a, its polar and spacer layers alternate along b, and its polar axis is c. Space groups are those of the pure oxides. The starting state was tested for a plateau by relaxing its atoms further, towards 0.001 eV/Å, and then its cell if they moved, and any fall of over 0.5 meV per formula unit was kept. The reversed states and any minimum on a route weren't tested so. The cations are in one fixed quasi-random arrangement. Coordinations are Hoppe's effective ones, with their weighted bond lengths. The dopants' and vacancies' sites aren't searched again in the reversed state, so it can differ in energy. Uniform reversal is a climbing elastic band on which the rows of anions along c are held in step, as is the ions' net shift along a and b. The atoms are otherwise free. A barrier is its top over the starting state. That top wasn't tested for a second unstable direction, so a lower way may lie beside it. The polarisation is half the charge that a reversal moves along c, by Berry phases. Those phases, and the images' and the reversed state's energies, are at (¼, ¼, ¼). The steepest slope is the field along c at which the band's own path would run downhill throughout. Nothing is relaxed in a field, so it only estimates the intrinsic coercive field. Real films switch by nuclei and moving walls, at lower fields.", "known_errors": ["The checks against measurements give mean differences, for r²SCAN+rVV10 unless another method is named. Our marks were set beforehand. A value's is in brackets, and changes between compositions or stresses have to be within 50% of their size, with 80% going the right way.", "The polarisation by the tetragonal route, against spontaneous ones inferred from Y-doped HfO2 films: 12% off on 3 values (mark 20%). This met our marks.", "That polarisation, against √3 times the remanent one of (111) HfO2 films with Ce, Y or Zr: 2.1 times as large on 5 values (mark 20%); the changes are 46% off; 2 of 2 go the right way. This missed our marks. A remanent value counts only the part of a film that is polar and switches.", "The steepest slope of a uniform reversal's energy against its polarisation, on the route where it's least, against the coercive fields along c of (111) HfO2 films with Ce, Y or Zr: 7.7 times as large on 5 values (mark 50%). This missed our marks. Films switch by nuclei and moving walls.", "Barriers have no measured values. Other dopants weren't checked, nor the effects of vacancies or strain.", "VASP's r²SCAN+rVV10 differs by 4% on 22 barriers (of 74 meV per formula unit on average).", "In undoped crystals, on 24 barriers (of 106 meV per formula unit on average), the differences from the RPA are 5% for r²SCAN+rVV10, 7% for r²SCAN, 5% for PBEsol, 9% for LDA and 12% for HSE06.", "The free path is searched twice, the second time harder, and the lower sound one is kept. ", "Our DFT code warns that the Berry phases' mesh is coarse, but 2×2×4 k-points changed 15 polarisations by 0.3% at most.", "Another quasi-random arrangement of the dopants changed 48 uniform barriers by 11% on average, and 37 meV per formula unit at most."], "doubts": ["Some of these results are doubtful; see the notes after them."], "starting_state": {"r²SCAN+rVV10": {"a_b_c_A": [5.241, 4.948, 4.985], "angles_deg": [88.5, 88.4, 88.5], "volume_per_cation_site_A3": 32.28, "by_element": {"Si": {"coordination": 5.3, "bond_A": 1.789, "bader_charge_e": 3.31}, "Hf": {"coordination": 6.5, "bond_A": 2.104, "bader_charge_e": 2.72}, "O": {"coordination": 3.1, "bond_A": 2.069, "bader_charge_e": -1.38}}, "mean_anion_shifts_from_fluorite_A": {"tetragonal_along_a": 0.389, "polar_along_c": 0.231, "antipolar_along_c": 0.271}, "mean_stress_in_the_plane_GPa": -7.9}, "gap_eV": {"r²SCAN+rVV10": 4.95, "HSE06": 6.13}}, "uniform_reversal": {"by the tetragonal structure": {"motion": "The threefold oxygens go back through their fluorite sites, and the same layers end polar.", "barrier_meV_per_formula_unit": {"r²SCAN+rVV10": 11.3, "r²SCAN": 9.4, "PBEsol": 12.8, "HSE06": 3.7}, "HSE06_along_the_band": {"about": "The r²SCAN+rVV10 top is image 2, where the start is 0. HSE06 was run on each inner image whose r²SCAN+rVV10 energy over the start is positive and exceeds 80% of HSE06's at that top, and its highest counts as its top. Its own path wasn't relaxed.", "energy_by_image_meV_per_formula_unit": {"1": 1.9, "2": 3.7, "3": -2.4, "10": -2.7, "11": -6.0}}, "polarisation_uC_per_cm2": {"r²SCAN+rVV10": 40.6, "r²SCAN": 38.3, "PBEsol": 41.0}, "steepest_slope_as_a_field_there_and_back_MV_per_cm": {"r²SCAN+rVV10": [14.4, 14.5], "r²SCAN": [13.7, 13.8], "PBEsol": [12.4, 12.9]}, "reversed_state's_energy_meV_per_formula_unit": {"r²SCAN+rVV10": 0.7, "r²SCAN": 0.3, "PBEsol": -0.8}, "r²SCAN+rVV10": {"tetragonal_minimum": "a distorted one, in which only 57% of the Hf and Zr that could have eight bonds keep them", "note": "A structure on the way lies below both polar states, so they're only metastable against it.", "polarisation_normal_to_the_film_uC_per_cm2": 24.4, "anions'_mean_travel_against_the_cations_A": 0.424, "effective_charge_of_an_anion_over_that_travel_e": -1.93, "images": {"charge_switched_uC_per_cm2": [0.0, 8.0, 15.1, 20.9, 28.3, 37.0, 44.1, 51.8, 59.4, 66.0, 71.6, 76.8, 81.1], "energy_meV_per_formula_unit": [0.0, 6.5, 11.6, 5.7, -14.4, -36.2, -43.2, -35.6, -16.7, 1.6, 8.0, 4.1, 0.7], "largest_force_left_eV_per_A": 0.05}}, "top": {"r²SCAN+rVV10": {"a_b_c_A": [5.258, 4.976, 5.011], "angles_deg": [87.9, 87.9, 88.0], "volume_per_cation_site_A3": 32.72, "by_element": {"Si": {"coordination": 4.3, "bond_A": 1.724, "bader_charge_e": 3.31}, "Hf": {"coordination": 6.2, "bond_A": 2.101, "bader_charge_e": 2.73}, "O": {"coordination": 2.9, "bond_A": 2.058, "bader_charge_e": -1.38}}, "mean_anion_shifts_from_fluorite_A": {"tetragonal_along_a": 0.37, "polar_along_c": 0.15, "antipolar_along_c": 0.164}, "mean_stress_in_the_plane_GPa": -5.3}, "gap_eV": {"r²SCAN+rVV10": 5.0, "HSE06": 6.17}}}, "with the layers changing roles": {"motion": "The spacer layers turn polar as the polar ones turn into spacers. Halfway is the Pbcn structure, or the tetragonal one where the antipolar shift vanishes.", "barrier_meV_per_formula_unit": {"r²SCAN+rVV10": 30.3, "r²SCAN": 19.4, "PBEsol": 28.7, "HSE06": 10.9}, "HSE06_along_the_band": {"about": "The r²SCAN+rVV10 top is image 7, where the start is 0. HSE06 was run on each inner image whose r²SCAN+rVV10 energy over the start is positive and exceeds 80% of HSE06's at that top, and its highest counts as its top. Its own path wasn't relaxed.", "energy_by_image_meV_per_formula_unit": {"2": 4.6, "3": 9.4, "4": 10.2, "5": 10.9, "6": 10.2, "7": 9.2, "8": 10.2, "9": 9.5, "10": 4.6}}, "another_way": "In r²SCAN+rVV10 this band keeps an antipolar shift halfway, as the Pbcn structure does. A second band to the same state, begun by the tetragonal structure, has a barrier of 23.6 meV per formula unit. So this route's other values aren't for the lowest way to that state.", "polarisation_uC_per_cm2": {"r²SCAN+rVV10": 44.1, "r²SCAN": 40.7, "PBEsol": 44.7, "LDA": 48.4}, "steepest_slope_as_a_field_there_and_back_MV_per_cm": {"r²SCAN+rVV10": [6.6, 6.6], "r²SCAN": [5.0, 5.0], "PBEsol": [6.7, 6.5]}, "reversed_state's_energy_meV_per_formula_unit": {"r²SCAN+rVV10": 0.0, "r²SCAN": 0.0, "PBEsol": 0.0, "LDA": 0.0}, "no_field": "In LDA the band takes another way, or is too irregular for one.", "antipolar_shift_near_halfway_A": {"r²SCAN+rVV10": 0.17, "r²SCAN": 0.23, "PBEsol": 0.17, "LDA": 0.0}, "r²SCAN+rVV10": {"polarisation_normal_to_the_film_uC_per_cm2": 26.5, "anions'_mean_travel_against_the_cations_A": 0.463, "effective_charge_of_an_anion_over_that_travel_e": -1.92, "images": {"charge_switched_uC_per_cm2": [0.0, 9.0, 17.6, 25.3, 32.5, 42.0, 43.6, 49.2, 55.4, 62.6, 70.6, 79.3, 88.3], "energy_meV_per_formula_unit": [0.0, 5.9, 15.9, 25.3, 29.5, 30.2, 30.6, 30.8, 29.6, 25.5, 15.9, 5.8, 0.0], "largest_force_left_eV_per_A": 0.06}}, "top": {"r²SCAN+rVV10": {"a_b_c_A": [5.38, 4.95, 5.051], "angles_deg": [87.8, 86.2, 86.9], "volume_per_cation_site_A3": 33.48, "by_element": {"Si": {"coordination": 4.9, "bond_A": 1.76, "bader_charge_e": 3.31}, "Hf": {"coordination": 5.8, "bond_A": 2.087, "bader_charge_e": 2.72}, "O": {"coordination": 2.8, "bond_A": 2.05, "bader_charge_e": -1.38}}, "mean_anion_shifts_from_fluorite_A": {"tetragonal_along_a": 0.411, "polar_along_c": -0.028, "antipolar_along_c": 0.192}, "mean_stress_in_the_plane_GPa": -3.3}, "gap_eV": {"r²SCAN+rVV10": 5.42, "HSE06": 6.59}}}, "across the cation planes": {"motion": "The threefold oxygens go on through a plane of cations, by the Pbcm structure. That moves charge the opposite way to the other two routes.", "no_band_to_a_reversed_state": "In r²SCAN+rVV10 the reversed state distorted past our own limits for counting it as that phase, or changed its variant. It ended 0.26 Å rms from the pure polar phase, with 3 atoms over 0.7 Å from its sites, and 20% of the way to the monoclinic phase."}}, "easiest_uniform_route": {"r²SCAN+rVV10": "by the tetragonal structure", "r²SCAN": "by the tetragonal structure", "PBEsol": "by the tetragonal structure", "HSE06": "by the tetragonal structure", "note": "r²SCAN+rVV10 counts the second band with the layers changing roles. The other methods have only the first bands."}, "lowest_free_path_found": {"no_result": "The potential's path had no summit for DFT to refine."}, "changes": {"from": "HfO2 with Si on 6.25% of the cation sites, as a (111) film at 0% biaxial strain", "the barrier to uniform reversal by the tetragonal structure, in meV per formula unit": {"r²SCAN+rVV10": -17.1, "r²SCAN": -14.9, "PBEsol": -20.7, "HSE06": -19.1, "methods_agree_on_the_sign": "yes among these, but there is no value in LDA"}, "the barrier to uniform reversal with the layers changing roles, in meV per formula unit": {"r²SCAN+rVV10": -9.7, "r²SCAN": 0.6, "PBEsol": -9.8, "HSE06": -1.9, "methods_agree_on_the_sign": "too close to tell among these, but there is no value in LDA"}, "the polarisation that reverses by the tetragonal structure, in μC/cm²": {"r²SCAN+rVV10": -0.8, "r²SCAN": 0.1, "PBEsol": -1.5, "methods_agree_on_the_sign": "too close to tell among these, but there is no value in LDA"}}, "r²SCAN+rVV10_structure_at_the_top_by_the_tetragonal_structure": {"cell_A": [[10.512, 0.173, 0.186], [0.183, 9.949, 0.186], [0.183, 0.173, 10.019]], "fractional_positions": {"Si": "0.0206 0.9761 0.9985; 0.2432 0.5117 0.2766", "Hf": "0.0152 0.0051 0.4988; 0.9922 0.2229 0.2357; 0.9787 0.2323 0.7520; 0.0090 0.4877 0.0063; 0.0043 0.4945 0.5041; 0.9921 0.7411 0.2566; 0.9885 0.7471 0.7574; 0.2565 0.0182 0.2631; 0.2357 0.0094 0.7669; 0.2639 0.2743 0.0400; 0.2618 0.2507 0.5115; 0.2313 0.5083 0.7560; 0.2572 0.7429 0.0136; 0.2541 0.7429 0.4997; 0.4909 0.0023 0.0063; 0.5077 0.0051 0.5056; 0.5040 0.2585 0.2612; 0.4789 0.2487 0.7565; 0.5151 0.5131 0.9957; 0.5171 0.5035 0.5025; 0.4916 0.7469 0.2476; 0.4738 0.7437 0.7432; 0.7393 0.0027 0.2517; 0.7247 0.0093 0.7561; 0.7595 0.2491 0.0007; 0.7676 0.2398 0.4981; 0.7475 0.5094 0.2486; 0.7403 0.5141 0.7493; 0.7670 0.7553 0.0055; 0.7679 0.7485 0.5088", "O": "0.1550 0.1273 0.1331; 0.1169 0.1463 0.3840; 0.1396 0.1420 0.6388; 0.0672 0.1001 0.8876; 0.0938 0.3718 0.1536; 0.1857 0.4144 0.4062; 0.0786 0.3954 0.6670; 0.1680 0.3886 0.9113; 0.1714 0.6111 0.1567; 0.1034 0.6401 0.3914; 0.1369 0.6435 0.6369; 0.1018 0.6343 0.8935; 0.0757 0.8776 0.1299; 0.1658 0.8934 0.3929; 0.0761 0.8985 0.6572; 0.1585 0.8851 0.9076; 0.4033 0.1411 0.1414; 0.3634 0.1160 0.3907; 0.3887 0.1137 0.6402; 0.3320 0.1258 0.8971; 0.3323 0.3976 0.1873; 0.4309 0.3483 0.4281; 0.3260 0.3577 0.6653; 0.4196 0.3611 0.9221; 0.4152 0.6469 0.1036; 0.3456 0.6097 0.3530; 0.3860 0.6146 0.6128; 0.3500 0.6174 0.8701; 0.3354 0.8761 0.1491; 0.4184 0.8508 0.4132; 0.3187 0.8562 0.6568; 0.4074 0.8632 0.9002; 0.6533 0.1469 0.1372; 0.6132 0.1371 0.3835; 0.6354 0.1464 0.6299; 0.5854 0.1371 0.8862; 0.5903 0.4045 0.1553; 0.6739 0.3913 0.4015; 0.5780 0.4040 0.6677; 0.6723 0.4012 0.9057; 0.6528 0.6411 0.1234; 0.6074 0.6352 0.3707; 0.6379 0.6401 0.6201; 0.6047 0.6462 0.8681; 0.5772 0.9093 0.1703; 0.6706 0.8992 0.4196; 0.5722 0.9013 0.6693; 0.6624 0.9034 0.9242; 0.9147 0.0821 0.1018; 0.8637 0.1072 0.3659; 0.8880 0.1074 0.6204; 0.8265 0.1360 0.8563; 0.8426 0.3480 0.1553; 0.9326 0.3438 0.4039; 0.8314 0.3596 0.6475; 0.9200 0.3551 0.9047; 0.9078 0.6069 0.1362; 0.8562 0.6082 0.3844; 0.8947 0.6153 0.6334; 0.8551 0.6192 0.8824; 0.8225 0.8355 0.1815; 0.9254 0.8512 0.4204; 0.8212 0.8473 0.6789; 0.9224 0.8734 0.9245"}}, "notes_on_the_results": {"doubts": ["In LDA, the reversed state of the route by the tetragonal structure distorted past our own limits for counting it as that phase, or changed its variant. It ended 0.34 Å rms from the pure polar phase, with 5 atoms over 0.7 Å from its sites, and 43% of the way to the tetragonal phase.", "In r²SCAN+rVV10 the band by the tetragonal structure passes through a structure 43 meV per formula unit below both polar states. The barrier that is given counts from the start, and the climb out of that structure is larger.", "In LDA the band with the layers changing roles settled on another way than in r²SCAN+rVV10, so its top (25.3 meV per formula unit) isn't counted as this route's barrier."]}, "run_times": ["tighter r²SCAN+rVV10 relaxations of the phases in our DFT code, 6 runs (96 atoms): 55 to 198 s each on 8 vCPUs (AMD EPYC, Intel Xeon).", "one route's r²SCAN+rVV10 relaxations and elastic bands in our DFT code, with starts and steps from PET-MAD, 5 runs (96 atoms): 737 to 1,530 s each on 8 vCPUs (AMD EPYC, Intel Xeon).", "a search for paths with PET-MAD, and its r²SCAN+rVV10 saddles in our DFT code, 2 runs: 727 to 1,545 s each on 16 vCPUs (Intel Xeon).", "r²SCAN+rVV10 single points in our DFT code, with a search for lower electronic states and Bader charges (96 atoms): 3,541 s on 8 vCPUs (Intel Xeon).", "the phases, bands and saddle relaxed again in r²SCAN, in our DFT code, with steps from PET-MAD (96 atoms): 1,998 s on 8 vCPUs (AMD EPYC).", "tighter r²SCAN relaxations of the phases in our DFT code (96 atoms): 913 s on 8 vCPUs (Intel Xeon).", "r²SCAN single points in our DFT code, with a search for lower electronic states (96 atoms): 675 s on 8 vCPUs (AMD EPYC).", "the phases, bands and saddle relaxed again in PBEsol, in our DFT code, with steps from PET-MAD (96 atoms): 1,148 s on 8 vCPUs (Intel Xeon).", "tighter PBEsol relaxations of the phases in our DFT code (96 atoms): 435 s on 8 vCPUs (Intel Xeon).", "PBEsol single points in our DFT code, with a search for lower electronic states (96 atoms): 369 s on 8 vCPUs (Intel Xeon).", "the phases, bands and saddle relaxed again in LDA, in our DFT code, with steps from PET-MAD (96 atoms): 1,552 s on 8 vCPUs (Intel Xeon).", "tighter LDA relaxations of the phases in our DFT code (96 atoms): 196 s on 8 vCPUs (AMD EPYC).", "LDA single points in our DFT code, with a search for lower electronic states (96 atoms): 143 s on 8 vCPUs (Intel Xeon).", "HSE06 single points in our DFT code, with a search for lower electronic states (96 atoms): 2,276 s on 16 vCPUs (Intel Xeon).", "r²SCAN+rVV10 single points in our DFT code, with a search for lower electronic states and Berry phases (96 atoms): 1,601 s on 8 vCPUs (AMD EPYC).", "r²SCAN single points in our DFT code, with a search for lower electronic states and Berry phases (96 atoms): 1,489 s on 8 vCPUs (Intel Xeon).", "PBEsol single points in our DFT code, with a search for lower electronic states and Berry phases (96 atoms): 800 s on 8 vCPUs (Intel Xeon).", "LDA single points in our DFT code, with a search for lower electronic states and Berry phases (96 atoms): 148 s on 8 vCPUs (AMD EPYC).", "r²SCAN+rVV10 single points in our DFT code, with a search for lower electronic states (96 atoms): 177 s on 8 vCPUs (AMD EPYC).", "HSE06 single points in our DFT code, with a search for lower electronic states, 2 runs (96 atoms): 49 to 80 s each on one H100."]}